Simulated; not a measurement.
{"material": "amorphous SiO₂/largely crystalline HfO₂ with an oxide layer of 75% Nb and 25% Dy", "family": "dipole layers between amorphous silica and largely crystalline hafnia", "design": {"dopant": "Dy", "codopant": "Nb", "share": 75}, "added_cations_1e14_per_cm2": {"Dy": 1.81, "Nb": 5.44}, "method": "Learned potentials made this structure. NEP89 quenched the two films, and PET-MAD relaxed them, and then, with every mass set to 25 u, melted the middle of the stack at 5000 K, held it at 3200 K for 4.5 ps, cooled it to 1400 K in 9 ps and then to 100 K, and relaxed it. r²SCAN in our DFT code at 500 eV (PAW, Γ point, dipole correction) then relaxed it for up to 12 steps, towards 0.12 eV/Å. Atoms tagged 0 stayed where the potentials put them, and those tagged 2 moved as one body. The undoped stacks' and crystalline oxides' values were calculated beforehand in our DFT code, with the same PAW files. A threshold shift is the vacuum step of a blank, which is the same stack with a layer of HfO₂, less this stack's. The learned potential is poor for open 4f shells, so it melted Y in place of Dy, and only the DFT relaxation tells the two apart. There Dy is trivalent, with its 4f electrons held in the core, so their levels are left out of the gap.", "check_against_measurements": "This method missed its check: for six elements, differences between mean shifts were 0.32 V off, where 0.25 was allowed and predicting no change gives 0.44. That supports a large change's direction, and not its size. The other quantities are unchecked. Measured with Dy alone, in other stacks: about −0.25 V from a 1 nm cap, of which an unknown share reached the interface (Van Elshocht et al., Journal of Vacuum Science and Technology B 27, 209, 2009). No measured shift was compared for Nb.", "limits": "There is no silicon channel, gate metal or fixed charge, and the layer was put at the interface by hand. The potentials have no explicit long-range electrostatics. PET-MAD's energies favour large dipoles more than r²SCAN's do, so it probably exaggerates differences between layers. The slab's free faces can set its gap. The melt's height is fixed by an assumed volume for each oxide, which the added thickness mostly repeats.", "note": "This is one small glass. Its step scatters from glass to glass by 0.6 to 1.2 V, depending on the layer, so only the mean of many is a prediction. A state's shares are as our DFT code divides it among the atoms, and another division would give other shares.", "caution": "Some of these results are doubtful; see the notes after them.", "zero_of_the_shifts": "The blank only adds HfO₂ to HfO₂, which should shift nothing, yet its vacuum step lies 0.26 ± 0.05 V from that of the stack with no layer, for an unknown cause. So the zero of these shifts is unsure by about that much, and those from the blank were mostly more negative than the measured ones. This layer's mean shift is negative from the blank and positive from the stack with no layer, so the calculation doesn't show which way it moves a threshold.", "threshold_shift_of_all_cells_V": {"mean": -0.151, "standard_error": 0.07, "cells": 128, "mean_from_the_stack_with_no_layer": 0.113}, "r2SCAN": {"vacuum_step_hafnia_less_silica_eV": -1.242, "slab_gap_eV": 3.106, "highest_filled_state_shares": {"O": 0.95, "Si": 0.0, "Hf": 0.04, "Nb": 0.0, "Dy": 0.0}, "lowest_empty_state_shares": {"O": 0.32, "Si": 0.0, "Hf": 0.01, "Nb": 0.66, "Dy": 0.01}, "threshold_shift_V": -0.351, "largest_force_left_eV_per_angstrom": 0.072, "dopants": {"Dy": {"effective_coordination_number": 5.23, "oxygen_bond_angstrom": 2.242, "share_of_its_oxygens_on_Si": 0.18, "share_of_its_oxygens_on_Hf": 0.73}, "Nb": {"effective_coordination_number": 5.0, "oxygen_bond_angstrom": 1.936, "share_of_its_oxygens_on_Si": 0.22, "share_of_its_oxygens_on_Hf": 0.48}}, "Si_O_Si_bridges": 42, "oxygens_on_one_Si": 12, "O_O_bonds": 0}, "structure_from_the_learned_potentials": {"cell_angstrom": [10.5, 10.5, 30.0], "elements": "O O O Si O O Si O O Si Si Si O O Si Si O Si O Si O Si Si Si O O Si O Si O O O Si Si O O Si O O Si O O Si O O O O O O O O O O Si O Si Si O O Si O O O O O O O O Si O O O O O O O Hf Hf Hf Hf Hf Hf O Hf O Hf O O O O Hf O Hf O O O Hf O O Hf O O O O O O Hf Hf O O O O Hf Hf O O O O O O O O O O Hf O O O O O Hf Hf Hf Hf O Hf O Hf O O O O O Hf O Nb Dy O O O O O Nb O O O Dy O O O Nb Nb O Nb O O O Nb O O", "tags": "10010000100000111011110111110010001010000100001011110011000110000111010121122221211111121222112222112211111121212121211121222121221122221212122111111111111111111111111111", "positions_angstrom": [[7.251, 9.456, 14.528], [1.394, 6.51, 7.628], [8.62, 4.161, 5.371], [0.551, 6.364, 11.027], [8.257, 10.079, 8.911], [5.277, 7.773, 5.843], [3.845, 8.242, 6.411], [9.301, 0.424, 6.809], [5.163, 8.501, 10.129], [4.896, 7.31, 9.121], [1.675, 0.043, 8.997], [8.517, 4.153, 8.499], [9.757, 8.275, 7.542], [2.667, 0.768, 7.96], [8.449, 10.274, 10.528], [7.048, 2.412, 11.388], [4.437, 3.105, 14.453], [6.628, 7.547, 6.697], [4.381, 6.092, 10.034], [3.522, 0.937, 11.154], [3.928, 4.408, 12.052], [4.674, 1.825, 13.518], [4.367, 3.67, 6.414], [5.688, 9.132, 11.474], [9.914, 9.77, 11.024], [1.937, 5.619, 10.712], [8.412, 5.116, 11.416], [0.86, 7.643, 11.972], [2.022, 5.938, 6.246], [6.277, 7.185, 8.264], [7.31, 9.371, 11.336], [3.202, 4.806, 6.279], [3.911, 0.792, 6.949], [8.727, 9.536, 7.46], [6.419, 2.664, 9.887], [3.847, 7.892, 8.015], [0.133, 9.068, 12.334], [3.892, 2.138, 5.991], [4.679, 3.568, 8.003], [0.535, 7.675, 8.349], [0.061, 2.708, 6.54], [7.782, 3.735, 11.962], [7.195, 4.681, 6.041], [7.486, 8.92, 6.629], [1.434, 8.998, 8.593], [0.747, 5.16, 5.529], [2.529, 0.434, 17.141], [3.81, 9.864, 6.168], [10.435, 7.01, 9.684], [8.152, 1.252, 11.102], [4.66, 10.349, 11.622], [3.315, 1.64, 12.596], [7.202, 4.192, 7.579], [10.064, 4.243, 6.191], [10.003, 5.326, 11.688], [3.434, 5.756, 11.328], [5.148, 2.332, 8.932], [7.341, 6.294, 5.98], [0.371, 0.977, 8.795], [1.157, 1.302, 17.166], [2.26, 0.147, 10.508], [2.702, 7.331, 5.656], [9.688, 4.899, 7.642], [8.979, 2.593, 8.616], [5.714, 4.137, 5.563], [3.363, 6.718, 12.673], [4.011, 1.992, 10.051], [8.237, 5.001, 9.815], [9.943, 1.676, 7.664], [6.642, 8.133, 16.721], [5.21, 1.019, 7.945], [1.27, 9.825, 13.132], [9.994, 0.838, 24.629], [3.374, 5.945, 17.105], [10.027, 1.848, 20.736], [1.245, 3.231, 22.613], [2.998, 4.648, 23.094], [1.245, 1.985, 24.201], [8.251, 7.23, 24.204], [4.775, 8.284, 20.475], [6.497, 4.649, 23.094], [8.272, 8.245, 20.496], [1.722, 8.192, 15.543], [8.252, 2.972, 20.508], [6.473, 9.594, 20.913], [0.904, 8.716, 17.16], [1.097, 1.764, 18.763], [8.256, 8.479, 22.621], [3.046, 9.617, 20.937], [1.247, 5.758, 22.814], [9.998, 9.894, 23.107], [1.248, 8.48, 22.621], [1.246, 3.084, 20.485], [10.022, 7.162, 20.594], [10.001, 8.526, 24.583], [2.996, 8.528, 24.577], [8.246, 1.983, 24.199], [2.994, 3.281, 24.569], [6.469, 4.384, 20.971], [3.66, 4.854, 13.98], [9.995, 3.279, 24.574], [4.746, 0.51, 22.81], [9.974, 9.644, 20.969], [8.246, 9.622, 19.051], [2.925, 1.85, 20.636], [10.023, 4.341, 20.919], [3.134, 0.398, 19.2], [3.041, 5.665, 19.127], [4.748, 5.762, 22.806], [9.643, 3.872, 14.29], [6.494, 3.279, 24.565], [4.946, 6.96, 18.816], [2.994, 9.896, 23.103], [9.864, 0.409, 19.309], [3.001, 6.085, 24.622], [4.811, 4.48, 19.098], [8.248, 0.506, 22.815], [8.05, 4.402, 19.067], [4.729, 9.626, 18.978], [3.002, 4.379, 20.938], [2.996, 0.84, 24.625], [8.254, 1.624, 18.932], [1.244, 0.508, 22.816], [4.744, 3.236, 22.61], [6.496, 9.897, 23.102], [4.958, 6.033, 14.929], [6.498, 6.086, 24.621], [4.754, 1.638, 18.931], [8.252, 3.231, 22.613], [8.249, 5.759, 22.81], [6.508, 0.446, 19.183], [4.718, 2.975, 20.499], [4.745, 1.986, 24.195], [4.749, 7.232, 24.2], [9.997, 6.084, 24.626], [9.998, 4.646, 23.098], [6.412, 0.372, 17.072], [1.248, 7.231, 24.205], [4.395, 8.563, 15.791], [6.499, 8.528, 24.574], [1.302, 7.17, 18.569], [4.747, 8.484, 22.618], [6.494, 0.839, 24.623], [1.261, 8.238, 20.513], [3.001, 7.097, 20.571], [5.874, 9.862, 15.682], [2.897, 8.598, 13.868], [9.657, 5.401, 16.735], [1.79, 4.929, 14.66], [4.85, 0.479, 14.455], [0.895, 2.578, 16.237], [5.686, 8.24, 12.819], [6.5, 5.581, 19.348], [6.502, 5.666, 17.209], [6.537, 7.001, 20.714], [10.454, 0.181, 17.146], [10.038, 5.6, 19.052], [7.88, 6.739, 14.789], [9.325, 8.562, 13.195], [1.254, 9.665, 19.089], [7.614, 7.865, 13.338], [0.239, 4.263, 15.526], [7.675, 6.428, 12.033], [4.938, 6.793, 16.617], [1.42, 4.441, 18.938], [5.976, 1.988, 12.527], [6.492, 1.86, 20.722], [8.129, 6.92, 16.713], [9.541, 8.092, 16.844], [8.095, 6.892, 18.771]]}, "structure_after_r2SCAN": {"cell_angstrom": [10.5, 10.5, 30.0], "elements": "O O O Si O O Si O O Si Si Si O O Si Si O Si O Si O Si Si Si O O Si O Si O O O Si Si O O Si O O Si O O Si O O O O O O O O O O Si O Si Si O O Si O O O O O O O O Si O O O O O O O Hf Hf Hf Hf Hf Hf O Hf O Hf O O O O Hf O Hf O O O Hf O O Hf O O O O O O Hf Hf O O O O Hf Hf O O O O O O O O O O Hf O O O O O Hf Hf Hf Hf O Hf O Hf O O O O O Hf O Nb Dy O O O O O Nb O O O Dy O O O Nb Nb O Nb O O O Nb O O", "tags": "10010000100000111011110111110010001010000100001011110011000110000111010121122221211111121222112222112211111121212121211121222121221122221212122111111111111111111111111111", "positions_angstrom": [[7.32, 9.483, 14.467], [1.394, 6.51, 7.628], [8.62, 4.161, 5.371], [0.569, 6.37, 11.019], [8.257, 10.079, 8.911], [5.277, 7.773, 5.843], [3.845, 8.242, 6.411], [9.301, 0.424, 6.809], [5.136, 8.488, 10.143], [4.896, 7.31, 9.121], [1.675, 0.043, 8.997], [8.517, 4.153, 8.499], [9.757, 8.275, 7.542], [2.667, 0.768, 7.96], [8.479, 10.275, 10.52], [7.056, 2.411, 11.396], [4.403, 3.082, 14.454], [6.628, 7.547, 6.697], [4.381, 6.076, 10.009], [3.545, 0.975, 11.111], [3.93, 4.375, 12.029], [4.678, 1.813, 13.512], [4.367, 3.67, 6.414], [5.716, 9.173, 11.433], [9.958, 9.796, 10.992], [1.937, 5.591, 10.705], [8.418, 5.128, 11.404], [0.924, 7.669, 11.922], [2.022, 5.938, 6.246], [6.277, 7.185, 8.264], [7.351, 9.329, 11.299], [3.202, 4.806, 6.279], [3.911, 0.792, 6.949], [8.727, 9.536, 7.46], [6.418, 2.634, 9.892], [3.847, 7.892, 8.015], [0.18, 9.082, 12.297], [3.892, 2.138, 5.991], [4.679, 3.568, 8.003], [0.535, 7.675, 8.349], [0.061, 2.708, 6.54], [7.81, 3.734, 11.938], [7.195, 4.681, 6.041], [7.486, 8.92, 6.629], [1.434, 8.998, 8.593], [0.747, 5.16, 5.529], [2.558, 0.393, 17.008], [3.81, 9.864, 6.168], [10.437, 7.006, 9.679], [8.147, 1.232, 11.12], [4.792, 10.474, 11.47], [3.329, 1.607, 12.579], [7.202, 4.192, 7.579], [10.064, 4.243, 6.191], [10.0, 5.367, 11.696], [3.442, 5.726, 11.304], [5.148, 2.332, 8.932], [7.341, 6.294, 5.98], [0.371, 0.977, 8.795], [1.189, 1.269, 17.031], [2.298, 0.137, 10.492], [2.702, 7.331, 5.656], [9.688, 4.899, 7.642], [8.979, 2.593, 8.616], [5.714, 4.137, 5.563], [3.394, 6.702, 12.633], [3.967, 2.066, 10.02], [8.246, 5.011, 9.804], [9.943, 1.676, 7.664], [6.673, 8.126, 16.626], [5.21, 1.019, 7.945], [1.305, 9.84, 13.106], [10.036, 0.818, 24.494], [3.419, 5.898, 16.969], [10.078, 1.839, 20.6], [1.286, 3.211, 22.478], [3.039, 4.628, 22.959], [1.286, 1.966, 24.066], [8.292, 7.21, 24.069], [4.808, 8.278, 20.341], [6.538, 4.63, 22.958], [8.31, 8.238, 20.365], [1.784, 8.158, 15.448], [8.299, 2.967, 20.373], [6.508, 9.582, 20.776], [0.948, 8.69, 17.046], [1.147, 1.743, 18.625], [8.298, 8.46, 22.486], [3.086, 9.608, 20.803], [1.288, 5.739, 22.679], [10.039, 9.875, 22.972], [1.29, 8.46, 22.486], [1.284, 3.067, 20.346], [10.063, 7.156, 20.459], [10.042, 8.507, 24.448], [3.038, 8.509, 24.442], [8.287, 1.964, 24.064], [3.036, 3.261, 24.434], [6.499, 4.376, 20.836], [3.673, 4.839, 13.95], [10.037, 3.26, 24.439], [4.787, 0.49, 22.675], [10.018, 9.633, 20.834], [8.287, 9.615, 18.923], [2.952, 1.84, 20.512], [10.063, 4.334, 20.778], [3.164, 0.394, 19.076], [3.072, 5.653, 18.991], [4.789, 5.743, 22.671], [9.659, 3.834, 14.18], [6.535, 3.26, 24.43], [4.981, 6.953, 18.69], [3.036, 9.877, 22.968], [9.902, 0.399, 19.178], [3.042, 6.066, 24.487], [4.858, 4.472, 18.959], [8.29, 0.487, 22.68], [8.09, 4.406, 18.95], [4.755, 9.615, 18.841], [3.046, 4.37, 20.794], [3.037, 0.82, 24.49], [8.294, 1.621, 18.816], [1.285, 0.488, 22.681], [4.785, 3.217, 22.475], [6.537, 9.878, 22.967], [5.042, 6.003, 14.828], [6.539, 6.067, 24.486], [4.784, 1.631, 18.819], [8.293, 3.211, 22.478], [8.29, 5.74, 22.675], [6.545, 0.448, 19.069], [4.753, 2.971, 20.364], [4.786, 1.966, 24.06], [4.79, 7.213, 24.065], [10.038, 6.065, 24.491], [10.039, 4.626, 22.963], [6.45, 0.396, 16.967], [1.289, 7.212, 24.07], [4.435, 8.533, 15.694], [6.54, 8.509, 24.439], [1.353, 7.149, 18.444], [4.788, 8.465, 22.483], [6.535, 0.82, 24.488], [1.303, 8.225, 20.389], [3.042, 7.085, 20.437], [5.928, 9.835, 15.616], [2.965, 8.606, 13.787], [9.644, 5.375, 16.615], [1.784, 4.912, 14.572], [4.863, 0.435, 14.389], [0.911, 2.541, 16.105], [5.672, 8.325, 12.804], [6.534, 5.575, 19.227], [6.557, 5.652, 17.105], [6.57, 6.987, 20.597], [10.479, 0.155, 17.034], [10.081, 5.599, 18.924], [7.885, 6.763, 14.696], [9.361, 8.542, 13.115], [1.294, 9.649, 18.969], [7.63, 7.898, 13.257], [0.242, 4.228, 15.421], [7.647, 6.439, 11.98], [4.981, 6.778, 16.505], [1.456, 4.423, 18.799], [5.994, 2.036, 12.556], [6.532, 1.86, 20.598], [8.174, 6.888, 16.613], [9.593, 8.056, 16.74], [8.128, 6.895, 18.663]]}, "notes_on_the_results": {"known_limit": "Where our DFT code holds a lanthanide's 4f shell in the core, it uses pslibrary's PAW files with an added f projector. That projector was set by agreement with VASP, so a repeat in VASP isn't wholly independent. "}, "run_times": ["melt and quench of 2 cells with the learned potential PET-MAD, 64 runs (170 atoms): 2,602 to 6,623 s each on 4 vCPUs (AMD EPYC, Intel Xeon).", "r²SCAN relaxation in our DFT code, 128 runs (170 atoms): 112 to 731 s each on 16 vCPUs (AMD EPYC, Intel Xeon).", "HSE06 single point in our DFT code, 4 runs (170 atoms): 587 to 910 s each on 16 vCPUs (AMD EPYC, Intel Xeon)."]}